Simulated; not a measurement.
{"formula": "FePd3", "space_group": "Pm-3m", "property": "formation and cohesive energy", "units": {"formation energy": "eV per atom", "cohesive energy": "eV per atom"}, "notes": ["These energies are for 0 K, without zero-point motion, and without spin–orbit coupling unless their method names it.", "The starting structure is a calculated one from the Materials Project, with 4 atoms in the primitive cell.", "Each ground state has the lowest of a few collinear magnetic orders, which needn't be the real crystal's.", "A method without structure_from relaxed the crystal itself. Its time sums all of its runs on this crystal, with any search of magnetic orders. A method with structure_from starts from that ground state, whose runs its time leaves out, and so does one with relaxed_again_from, which then relaxes the crystal by its own method. Runs on elements and free atoms, which many crystals share, are mostly left out too. Machines differ, so like runs' times can differ severalfold. K-points are counted before symmetry."], "calculated": {"learned potentials": [{"method": "MACE-MPA-0 (a learned potential that was trained on PBE), at its own relaxed structure and not DFT's", "program": "UPET 0.3.1; MACE 0.3.16; ASE 3.30", "values": {"formation energy": -0.102}, "vCPU_hours": 0.59, "longest_run": "The learned potentials MACE-MPA-0, PET-MAD, PET-OMat and PET-OMATPES, relaxation in each (12 atoms): 37 s on 4 vCPUs (AMD EPYC)", "time_is_shared_with": ["PET-OMATPES", "PET-OMat"]}, {"method": "PET-OMat (a learned potential that was trained on PBE), at its own relaxed structure and not DFT's", "program": "UPET 0.3.1; MACE 0.3.16; ASE 3.30", "values": {"formation energy": -0.109}, "vCPU_hours": 0.59, "longest_run": "The learned potentials MACE-MPA-0, PET-MAD, PET-OMat and PET-OMATPES, relaxation in each (12 atoms): 37 s on 4 vCPUs (AMD EPYC)", "time_is_shared_with": ["PET-OMATPES", "MACE-MPA-0"]}, {"method": "PET-OMATPES (a learned potential that was trained on r²SCAN), at its own relaxed structure and not DFT's", "program": "UPET 0.3.1; MACE 0.3.16; ASE 3.30", "notes": ["In our tests against r²SCAN, PET-OMATPES's formation energies were typically 0.1 eV too high for each Fe (with a scatter of 0.15)."], "values": {"formation energy": -0.147}, "vCPU_hours": 0.59, "longest_run": "The learned potentials MACE-MPA-0, PET-MAD, PET-OMat and PET-OMATPES, relaxation in each (12 atoms): 37 s on 4 vCPUs (AMD EPYC)", "time_is_shared_with": ["PET-OMat", "MACE-MPA-0"]}], "the local density approximation": [{"method": "LDA", "program": "our DFT code", "notes": ["Its PAW files were made for PBE, and in tests two programs' LDA formation energies typically differed by 0.01 eV per atom, and by 0.02 in oxides."], "values": {"formation energy": -0.009}, "magnetic_order": "ferromagnetic", "vCPU_hours": 0.12, "longest_run": "Our DFT code, LDA single point (8 atoms, 2,000 k-points, spin-polarised): 22 s on 4 vCPUs (AMD EPYC)"}], "GGAs": [{"method": "AM05", "program": "VASP 6.6.1", "values": {"formation energy": -0.077}, "magnetic_order": "ferromagnetic", "notes_on_the_results": {"notes": ["Its formation energy is from hcp Fe (space group P6_3/mmc, antiferromagnetic in AM05, unlike the real metal; AM05 puts this form 46 meV per atom lower than bcc Fe) and fcc Pd (space group Fm-3m)."]}}, {"method": "BLYP", "program": "our DFT code", "values": {"formation energy": -0.097}, "magnetic_order": "ferromagnetic", "vCPU_hours": 0.23, "longest_run": "Our DFT code, BLYP single point (16 atoms, 256 k-points, spin-polarised, light settings): 37 s on 4 vCPUs (Intel Xeon)", "notes_on_the_results": {"notes": ["Its formation energy is from ferromagnetic bcc Fe (space group Im-3m) and fcc Pd (space group Fm-3m, ferromagnetic in BLYP, unlike the real metal)."]}}, {"method": "PBE", "program": "VASP 6.6.1", "values": {"formation energy": -0.103}, "magnetic_order": "ferromagnetic", "notes_on_the_results": {"notes": ["Its formation energy is from ferromagnetic bcc Fe (space group Im-3m) and fcc Pd (space group Fm-3m, ferromagnetic in PBE, unlike the real metal)."]}}, {"method": "PBE", "program": "our DFT code", "values": {"formation energy": -0.103}, "magnetic_order": "ferromagnetic", "vCPU_hours": 0.21, "longest_run": "Our DFT code, PBE single point (8 atoms, 810 k-points, spin-polarised): 28 s on 4 vCPUs (Intel Xeon)"}, {"method": "PBEsol", "program": "our DFT code", "values": {"formation energy": -0.077}, "magnetic_order": "ferromagnetic", "vCPU_hours": 0.18, "longest_run": "Our DFT code, PBEsol single point (8 atoms, 810 k-points, spin-polarised): 22 s on 4 vCPUs (Intel Xeon)", "notes_on_the_results": {"notes": ["Its formation energy is from hcp Fe (space group P6_3/mmc, antiferromagnetic in PBEsol, unlike the real metal; PBEsol puts this form 37 meV per atom lower than bcc Fe) and fcc Pd (space group Fm-3m)."]}}, {"method": "PBEsol", "program": "VASP 6.6.1", "values": {"formation energy": -0.08}, "magnetic_order": "ferromagnetic", "notes_on_the_results": {"notes": ["Its formation energy is from hcp Fe (space group P6_3/mmc, antiferromagnetic in PBEsol, unlike the real metal; PBEsol puts this form 36 meV per atom lower than bcc Fe) and fcc Pd (space group Fm-3m, ferromagnetic in PBEsol, unlike the real metal)."]}}, {"method": "revPBE", "program": "our DFT code", "values": {"formation energy": -0.117}, "magnetic_order": "ferromagnetic", "vCPU_hours": 0.19, "longest_run": "Our DFT code, revPBE single point (16 atoms, 256 k-points, spin-polarised, light settings): 37 s on 4 vCPUs (Intel Xeon)", "notes_on_the_results": {"notes": ["Its formation energy is from ferromagnetic bcc Fe (space group Im-3m) and fcc Pd (space group Fm-3m, ferromagnetic in revPBE, unlike the real metal)."]}}, {"method": "RPBE", "program": "our DFT code", "values": {"formation energy": -0.122}, "magnetic_order": "ferromagnetic", "vCPU_hours": 0.17, "longest_run": "Our DFT code, RPBE single point (16 atoms, 256 k-points, spin-polarised, light settings): 17 s on 4 vCPUs (AMD EPYC)", "notes_on_the_results": {"notes": ["Its formation energy is from ferromagnetic bcc Fe (space group Im-3m) and fcc Pd (space group Fm-3m, ferromagnetic in RPBE, unlike the real metal)."]}}], "GGAs with dispersion forces": [{"method": "BEEF-vdW", "program": "VASP 6.6.1", "values": {"formation energy": -0.11}, "magnetic_order": "ferromagnetic", "notes_on_the_results": {"notes": ["Its formation energy is from ferromagnetic bcc Fe (space group Im-3m) and fcc Pd (space group Fm-3m, ferromagnetic in BEEF-vdW, unlike the real metal)."]}}, {"method": "optB88-vdW", "program": "VASP 6.6.1", "values": {"formation energy": -0.091}, "magnetic_order": "ferromagnetic", "notes_on_the_results": {"notes": ["Its formation energy is from ferromagnetic bcc Fe (space group Im-3m) and fcc Pd (space group Fm-3m, ferromagnetic in optB88-vdW, unlike the real metal)."]}}, {"method": "PBE+D3", "program": "our DFT code", "values": {"formation energy": -0.084}, "magnetic_order": "ferromagnetic", "vCPU_hours": 0.18, "longest_run": "Our DFT code, PBE+D3 single point (8 atoms, 810 k-points, spin-polarised): 27 s on 4 vCPUs (Intel Xeon)"}, {"method": "rev-vdW-DF2", "program": "VASP 6.6.1", "values": {"formation energy": -0.092}, "magnetic_order": "ferromagnetic", "notes_on_the_results": {"notes": ["Its formation energy is from ferromagnetic bcc Fe (space group Im-3m) and fcc Pd (space group Fm-3m, ferromagnetic in rev-vdW-DF2, unlike the real metal)."]}}, {"method": "revPBE+D3", "program": "our DFT code", "values": {"formation energy": -0.081}, "magnetic_order": "ferromagnetic", "vCPU_hours": 0.18, "longest_run": "Our DFT code, revPBE+D3 single point (8 atoms, 810 k-points, spin-polarised): 24 s on 4 vCPUs (Intel Xeon)"}, {"method": "rVV10", "program": "VASP 6.6.1", "values": {"formation energy": -0.069}, "magnetic_order": "ferromagnetic", "notes_on_the_results": {"notes": ["Its formation energy is from ferromagnetic bcc Fe (space group Im-3m) and fcc Pd (space group Fm-3m, ferromagnetic in rVV10, unlike the real metal)."]}}, {"method": "vdW-DF-cx", "program": "VASP 6.6.1", "values": {"formation energy": -0.094}, "magnetic_order": "ferromagnetic"}, {"method": "vdW-DF2", "program": "VASP 6.6.1", "values": {"formation energy": -0.07}, "magnetic_order": "ferromagnetic", "notes_on_the_results": {"notes": ["Its formation energy is from ferromagnetic bcc Fe (space group Im-3m) and fcc Pd (space group Fm-3m, ferromagnetic in vdW-DF2, unlike the real metal)."]}}, {"method": "vdW-DF3-opt2", "program": "VASP 6.6.1", "values": {"formation energy": -0.089}, "magnetic_order": "ferromagnetic", "notes_on_the_results": {"notes": ["Its formation energy is from ferromagnetic bcc Fe (space group Im-3m) and fcc Pd (space group Fm-3m, ferromagnetic in vdW-DF3-opt2, unlike the real metal)."]}}, {"method": "BEEF-vdW, with its ensemble's spread", "program": "VASP 6.6.1", "relaxed_again_from": "r²SCAN", "magnetic_order_of_its_ground_state": "ferromagnetic", "uncertainty_of_the_calculation": {"formation energy": 0.07}, "values": {"formation energy": -0.11}}], "meta-GGAs": [{"method": "LAK", "program": "VASP 6.6.1", "values": {"formation energy": -0.123}, "magnetic_order": "ferromagnetic", "notes_on_the_results": {"notes": ["Its formation energy is from ferromagnetic bcc Fe (space group Im-3m) and fcc Pd (space group Fm-3m, ferromagnetic in LAK, unlike the real metal)."]}}, {"method": "MS2", "program": "VASP 6.6.1", "notes": ["In our tests on magnetic metals, MS2's runs in VASP on one structure settled in states up to 0.17 eV per atom apart."], "values": {"formation energy": -0.13}, "magnetic_order": "ferromagnetic", "notes_on_the_results": {"notes": ["Its formation energy is from ferromagnetic bcc Fe (space group Im-3m) and fcc Pd (space group Fm-3m, ferromagnetic in MS2, unlike the real metal)."]}}, {"method": "OFR2", "program": "VASP 6.6.1", "notes": ["In our tests this functional took one or more elements, which it isn't run on, to energies that seem too low by over 0.1 eV per atom. A compound could do the same."], "values": {"formation energy": -0.099}, "magnetic_order": "ferromagnetic", "notes_on_the_results": {"notes": ["Its formation energy is from ferromagnetic bcc Fe (space group Im-3m) and fcc Pd (space group Fm-3m, ferromagnetic in OFR2, unlike the real metal)."]}}, {"method": "revTPSS", "program": "VASP 6.6.1", "notes": ["In our tests this functional took one or more elements, which it isn't run on, to energies that seem too low by over 0.1 eV per atom. A compound could do the same."], "values": {"formation energy": -0.107}, "magnetic_order": "ferromagnetic", "notes_on_the_results": {"notes": ["Its formation energy is from ferromagnetic bcc Fe (space group Im-3m) and fcc Pd (space group Fm-3m, ferromagnetic in revTPSS, unlike the real metal)."]}}, {"method": "r²SCAN", "program": "our DFT code", "values": {"formation energy": -0.156, "cohesive energy": 4.4}, "magnetic_order": "ferromagnetic", "vCPU_hours": 0.28, "longest_run": "Our DFT code, r²SCAN relaxation (4 atoms, 3,456 k-points, spin-polarised, 5 steps): 55 s on 4 vCPUs (AMD EPYC 7R43)", "notes_on_the_results": {"notes": ["Its formation energy is from ferromagnetic bcc Fe (space group Im-3m) and fcc Pd (space group Fm-3m, ferromagnetic in r²SCAN, unlike the real metal; the moments lower it by about 10 meV per atom)."]}}, {"method": "r²SCAN", "program": "VASP 6.6.1", "values": {"formation energy": -0.154, "cohesive energy": 4.39}, "magnetic_order": "ferromagnetic", "notes_on_the_results": {"notes": ["Its formation energy is from ferromagnetic bcc Fe (space group Im-3m) and fcc Pd (space group Fm-3m, ferromagnetic in r²SCAN, unlike the real metal; the moments lower it by about 10 meV per atom)."]}}, {"method": "r²SCAN", "program": "ABINIT 10.8.3", "values": {"formation energy": -0.145}, "magnetic_order": "ferromagnetic", "notes_on_the_results": {"notes": ["Its formation energy is from ferromagnetic bcc Fe (space group Im-3m) and fcc Pd (space group Fm-3m, ferromagnetic in r²SCAN, unlike the real metal; the moments lower it by about 10 meV per atom)."]}}, {"method": "r²SCAN+D3", "program": "our DFT code", "values": {"formation energy": -0.15}, "magnetic_order": "ferromagnetic", "vCPU_hours": 0.27, "longest_run": "Our DFT code, r²SCAN+D3 single point (16 atoms, 256 k-points, spin-polarised, light settings): 19 s on 16 vCPUs (Intel Xeon)", "notes_on_the_results": {"notes": ["Its formation energy is from ferromagnetic bcc Fe (space group Im-3m) and fcc Pd (space group Fm-3m, ferromagnetic in r²SCAN+D3, unlike the real metal; the moments lower it by about 10 meV per atom)."]}}, {"method": "r²SCAN+D4", "program": "our DFT code", "values": {"formation energy": -0.153}, "magnetic_order": "ferromagnetic", "vCPU_hours": 0.39, "longest_run": "Our DFT code, r²SCAN+D4 single point (16 atoms, 256 k-points, spin-polarised, light settings): 45 s on 16 vCPUs (Intel Xeon)", "notes_on_the_results": {"notes": ["Its formation energy is from ferromagnetic bcc Fe (space group Im-3m) and fcc Pd (space group Fm-3m, ferromagnetic in r²SCAN+D4, unlike the real metal; the moments lower it by about 10 meV per atom)."]}}, {"method": "r²SCAN+rVV10", "program": "our DFT code", "values": {"formation energy": -0.155, "cohesive energy": 4.72}, "magnetic_order": "ferromagnetic", "vCPU_hours": 0.28, "longest_run": "Our DFT code, r²SCAN+rVV10 single point (8 atoms, 432 k-points, spin-polarised, light settings): 18 s on 4 vCPUs (Intel Xeon)", "notes_on_the_results": {"notes": ["Its formation energy is from ferromagnetic bcc Fe (space group Im-3m) and fcc Pd (space group Fm-3m, ferromagnetic in r²SCAN+rVV10, unlike the real metal; the moments lower it by about 10 meV per atom)."]}}, {"method": "r²SCAN-L", "program": "VASP 6.6.1", "notes": ["In our tests this functional took one or more elements, which it isn't run on, to energies that seem too low by over 0.1 eV per atom. A compound could do the same."], "values": {"formation energy": -0.095}, "magnetic_order": "ferromagnetic", "notes_on_the_results": {"notes": ["Its formation energy is from ferromagnetic bcc Fe (space group Im-3m) and fcc Pd (space group Fm-3m, ferromagnetic in r²SCAN-L, unlike the real metal)."]}}], "hybrid functionals": [{"method": "B3LYP", "program": "our DFT code", "values": {"formation energy": -0.264}, "magnetic_order": "ferromagnetic", "vCPU_hours": 10, "longest_run": "Our DFT code, B3LYP relaxation (8 atoms, 216 k-points, spin-polarised, 6 steps): 20 min on 16 vCPUs (Intel Xeon)", "notes_on_the_results": {"notes": ["Its formation energy is from ferromagnetic bcc Fe (space group Im-3m) and fcc Pd (space group Fm-3m, ferromagnetic in the lowest state that our search found in B3LYP, unlike the real metal)."]}}, {"method": "HSE06", "program": "our DFT code", "values": {"formation energy": -0.317}, "magnetic_order": "ferromagnetic", "vCPU_hours": 6.1, "longest_run": "Our DFT code, HSE06 relaxation (8 atoms, 216 k-points, spin-polarised, 4 steps): 12 min on 16 vCPUs (AMD EPYC)", "notes_on_the_results": {"notes": ["Its formation energy is from ferromagnetic bcc Fe (space group Im-3m) and fcc Pd (space group Fm-3m, ferromagnetic in the lowest state that our search found in HSE06, unlike the real metal; the moments lower it by about 50 meV per atom)."]}}, {"method": "HSE06+D3", "program": "our DFT code", "values": {"formation energy": -0.298}, "magnetic_order": "ferromagnetic", "vCPU_hours": 5.8, "longest_run": "Our DFT code, HSE06+D3 relaxation (8 atoms, 216 k-points, spin-polarised, 6 steps): 10 min on 16 vCPUs (Intel Xeon)", "notes_on_the_results": {"notes": ["Its formation energy is from ferromagnetic bcc Fe (space group Im-3m) and fcc Pd (space group Fm-3m, ferromagnetic in the lowest state that our search found in HSE06+D3, unlike the real metal; the moments lower it by about 50 meV per atom)."]}}, {"method": "HSEsol", "program": "our DFT code", "values": {"formation energy": -0.311}, "magnetic_order": "ferromagnetic", "vCPU_hours": 5.6, "longest_run": "Our DFT code, HSEsol relaxation (8 atoms, 216 k-points, spin-polarised, 6 steps): 11 min on 16 vCPUs (AMD EPYC)", "notes_on_the_results": {"notes": ["Its formation energy is from ferromagnetic bcc Fe (space group Im-3m) and fcc Pd (space group Fm-3m, ferromagnetic in the lowest state that our search found in HSEsol, unlike the real metal)."]}}, {"method": "PBE0", "program": "our DFT code", "values": {"formation energy": -0.33}, "magnetic_order": "ferromagnetic", "vCPU_hours": 6.5, "longest_run": "Our DFT code, PBE0 relaxation (8 atoms, 216 k-points, spin-polarised, 5 steps): 8.8 min on 16 vCPUs (AMD EPYC)", "notes_on_the_results": {"notes": ["Its formation energy is from ferromagnetic bcc Fe (space group Im-3m) and fcc Pd (space group Fm-3m, ferromagnetic in the lowest state that our search found in PBE0, unlike the real metal)."]}}, {"method": "r²SCAN0", "program": "our DFT code", "values": {"formation energy": -0.354}, "magnetic_order": "ferromagnetic", "vCPU_hours": 6.2, "longest_run": "Our DFT code, r²SCAN0 relaxation (8 atoms, 216 k-points, spin-polarised, 5 steps): 7.4 min on 16 vCPUs (AMD EPYC)", "notes_on_the_results": {"notes": ["Its formation energy is from ferromagnetic bcc Fe (space group Im-3m) and fcc Pd (space group Fm-3m, ferromagnetic in the lowest state that our search found in r²SCAN0, unlike the real metal)."]}}, {"method": "r²SCANh", "program": "our DFT code", "values": {"formation energy": -0.234}, "magnetic_order": "ferromagnetic", "vCPU_hours": 3.1, "longest_run": "Our DFT code, r²SCANh relaxation (8 atoms, 216 k-points, spin-polarised, 4 steps): 4.5 min on 16 vCPUs (AMD EPYC)", "notes_on_the_results": {"notes": ["Its formation energy is from ferromagnetic bcc Fe (space group Im-3m) and fcc Pd (space group Fm-3m, ferromagnetic in the lowest state that our search found in r²SCANh, unlike the real metal)."]}}], "the RPA": [{"method": "RPA", "program": "VASP 6.6.1", "structure_from": "r²SCAN", "magnetic_order_of_its_ground_state": "ferromagnetic", "uncertainty_of_the_calculation": {"formation energy": 0.04, "cohesive energy": 0.18}, "notes": ["In our two tests on magnetic alloys the RPA was no surer than r²SCAN.", "The RPA's orbitals, r²SCAN's and not PBEsol's, were chosen here partly because they matched measured energies and volumes slightly better, in tests that may have included this crystal."], "values": {"formation energy": -0.25, "cohesive energy": 3.98}}]}, "without_a_value": [{"methods": ["optB86b-vdW in VASP"], "why": "It ran, and gave no value of this that we count. Its report says: Elemental Fe couldn't be calculated in optB86b-vdW, so there is no formation energy."}, {"methods": ["PBE+U in our DFT code"], "why": "Our set-up doesn't run it: PBE+U's Hubbard U and elements' energies were fitted to oxides, and don't hold in an alloy."}, {"methods": ["SCAN in VASP"], "why": "Our set-up doesn't run it."}, {"methods": ["AFQMC on cohesion, on r²SCAN in our DFT code"], "why": "Our set-up doesn't run it: This set-up of AFQMC has no energy for a free atom of Pd."}, {"methods": ["diffusion Monte Carlo on cohesion, on r²SCAN in our DFT code"], "why": "Our set-up doesn't run it: As it's set up here, diffusion Monte Carlo takes only an insulator without moments, and this crystal isn't one."}]}